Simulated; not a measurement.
{"molecule": "ZnH(OSiMe3)", "what": "The cross section and rate for the ionisation of hydrido(trimethylsiloxo)zinc by electrons, with its polarisability, in the gas", "formula": "C3H10OSiZn", "ligands": {"OSiMe3": "trimethylsiloxo"}, "about": "Each species is calculated as one molecule in vacuum, in its lowest form found. Molecules are chosen to fill series, and some have never been made.", "series": ["The ions of MH(OSiMe3), in the gas", "The ions of Zn(OSiMe3)X, in the gas", "The ions of ZnHX, in the gas", "The ions of ZnH₂₋ₙ(OSiMe3)ₙ, in the gas"], "method": {"structure": "The lowest form found of the neutral, a singlet, from starts that the learned potential OrbMol-v2 proposed. It was relaxed in ωB97X-D3(BJ), in PySCF.", "cross_section": "The binary-encounter-Bethe (BEB) model of Kim and Rudd (Phys. Rev. A 50, 3954), a formula with no fitted constant, on the binding and kinetic energies of Hartree–Fock orbitals from PySCF 2.15.1. Those are in def2-TZVP. The level with the largest share (95%) of the orbital that ωB97X-D3(BJ)'s ion lacks is moved to ωB97M-V's vertical ionisation energy, as is any that lies above that, and the others keep Hartree–Fock's energies, which are often too deep. The rates depend strongly on those levels, so they're rougher than the peak. It's the total over all the ions that a collision gives, but leaves out excitation followed by autoionisation. Orbitals of like energies are listed together. Atoms beyond Ne have that basis uncontracted, and SBKJC core potentials, after Huo and Kim (Chem. Phys. Lett. 319, 576). Ionisation from those cores is left out.", "on_G₀W₀'s_levels": "The same sum, on ωB97X-D3(BJ)'s orbitals in that basis, with their binding energies from PySCF's G₀W₀ (density-fitted, by analytic continuation), and with no level moved. Each estimates a band of the photoelectron spectrum, without spin–orbit coupling, though beyond about 20 eV a real band often breaks up into satellites. Levels that DFT puts deeper than 40 eV only keep DFT's energies, and are marked so. A level's make-up is Löwdin's, in the free atoms' orbitals.", "dipole_and_polarisability": "ωB97M-V without its VV10 term, in PySCF, with all electrons in x2c-TZVPPall and diffuse functions. The polarisability is the electronic part alone, from the dipole in small static fields."}, "checks_against_measurements": ["On 13 measured peak cross sections of main-group molecules (etchants, CO2 and halides of Si, Ga, Ge and Sn), BEB on Hartree–Fock's levels is off by a mean of 1.54 Å² (20.6%), and it misses the limits that were set beforehand (20% in values, 50% in their differences, and 85% of those with the right sign). Its mean signed error is -9.8%, and its largest is 3.71 Å². Its differences between related molecules are 38% off, and 10 of the 11 that are clearly not zero have the right sign. On those 13, BEB on G₀W₀'s levels is off by 22.7%, and misses the limits too. On 7 more (alcohols, oxides of nitrogen and C2H2), which are too few to judge, the two are off by 12.5% and 20.6%, or 16.1% and 19.5% with a rough value for SiMe4.", "The rates, and the cross sections away from the peak, aren't checked.", "On 240 measured photoelectron bands up to 20 eV, of 50 small closed-shell molecules with no metal (matched in order), G₀W₀ is off by a mean of 0.24 eV (1.6%) and at most 1.0 eV, which passes the limit of 3% that was set beforehand. On 58 measured first bands of closed shells, many with heavy atoms, G₀W₀ is off by a mean of 0.15 eV (1.3%) and at most 0.5 eV, which passes the limit of 3% that was set beforehand. Radicals' aren't checked.", "On 16 measured polarisabilities (of hydrides, halides, three metallocenes and OsO4), ωB97M-V is off by a mean of 0.31 Å³ (3.6%), which passes the limit of 6% that was set beforehand, as do its trends. It had no case like this one, so this counts as unchecked."], "vertical_ionisation_energy_eV": {"ωB97M-V": 9.73, "PBE0-D3(BJ)": 9.43, "r²SCAN-D4": 9.25, "B2GP-PLYP-D3(BJ)": 9.91, "CCSD(T)": 9.91}, "Hartree–Fock_orbitals_[binding_eV,kinetic_eV,electrons]": [[11.0, 37.3, 4, "moved to the ionisation energy"], [12.2, 21.2, 2], [13.1, 49.0, 4], [13.9, 41.3, 2], [14.1, 26.5, 2], [14.6, 28.8, 4], [15.2, 26.9, 6], [17.2, 56.0, 2], [22.0, 291.7, 10], [24.8, 33.0, 4], [25.9, 30.6, 2], [34.3, 73.4, 2], [106.6, 151.2, 6], [158.8, 79.2, 2], [304.4, 435.9, 6], [558.0, 794.4, 2]], "BEB_cross_section_Å²": {"10 eV": 0.0671, "12 eV": 0.596, "15 eV": 1.96, "20 eV": 5.73, "30 eV": 11.0, "50 eV": 15.4, "70 eV": 16.5, "100 eV": 16.2, "200 eV": 13.1, "500 eV": 7.97, "1000 eV": 4.94}, "its_peak": {"eV": 76, "Å²": 16.5}, "BEB_rate_coefficient_for_Maxwellian_electrons_m³_per_s": {"kT = 2 eV": {"value": 3.5e-16, "with_the_methods'_highest_and_lowest_ionisation_energies": [3.2e-16, 4.5e-16]}, "kT = 3 eV": {"value": 3e-15, "with_the_methods'_highest_and_lowest_ionisation_energies": [2.8e-15, 3.4e-15]}, "kT = 5 eV": {"value": 2e-14, "with_the_methods'_highest_and_lowest_ionisation_energies": [2e-14, 2.2e-14]}, "kT = 10 eV": {"value": 1.1e-13, "with_the_methods'_highest_and_lowest_ionisation_energies": [1.1e-13, 1.1e-13]}}, "on_G₀W₀'s_levels": {"G₀W₀_levels_[binding_eV,kinetic_eV,electrons,make-up]": [[10.1, 43.4, 4, "50% C 2p, 30% O 2p"], [11.8, 49.6, 2, "50% O 2p, 26% C 2p"], [11.9, 36.0, 2, "36% H 1s, 31% O 2p"], [12.0, 43.0, 2, "35% O 2p, 32% H 1s"], [13.0, 53.6, 2, "31% C 2p, 24% O 2p"], [13.4, 27.2, 2, "58% C 2p, 40% H 1s"], [13.8, 30.0, 4, "56% C 2p, 34% H 1s"], [14.3, 26.5, 4, "56% C 2p, 31% H 1s"], [14.4, 35.1, 2, "52% C 2p, 28% H 1s"], [15.5, 87.9, 2, "32% C 2p"], [17.7, 298.7, 8, "98% Zn 3d"], [18.1, 203.6, 2, "66% Zn 3d, 21% O 2p"], [21.9, 33.8, 4, "51% C 2s, 38% H 1s"], [22.7, 30.8, 2, "49% C 2s, 33% H 1s"], [28.9, 73.6, 2, "78% O 2s"], [90.9, 150.5, 6, "100% Zn 3p", "DFT's"], [138.2, 78.8, 2, "99% Zn 3s", "DFT's"], [278.6, 435.5, 6, "99% C 1s", "DFT's"], [521.9, 793.9, 2, "100% O 1s", "DFT's"]], "BEB_cross_section_Å²": {"12 eV": 0.424, "15 eV": 2.22, "20 eV": 6.22, "30 eV": 11.9, "50 eV": 16.6, "70 eV": 17.7, "100 eV": 17.4, "200 eV": 14.2, "500 eV": 8.72, "1000 eV": 5.43}, "its_peak": {"eV": 77, "Å²": 17.7}, "BEB_rate_coefficient_for_Maxwellian_electrons_m³_per_s": {"kT = 2 eV": 3.3e-16, "kT = 3 eV": 3.1e-15, "kT = 5 eV": 2.2e-14, "kT = 10 eV": 1.2e-13}, "agreement": "Its first level, at 10.09 eV, is 4% above ωB97M-V's vertical ionisation energy without its spin–orbit shift. Its peak is 7% above that on Hartree–Fock's levels, and its rate at kT = 3 eV is 3% above theirs."}, "in_ωB97M-V": {"dipole_moment_D": 0.91, "mean_polarisability_Å³": 13.4}, "atoms_in_ωB97X-D3(BJ)_Å": "Zn 0.000 0.000 0.000; H 0.203 -0.292 -1.471; C 0.528 -1.700 3.533; Si 0.443 0.131 3.144; C 2.188 0.817 3.101; C -0.543 1.008 4.466; O -0.290 0.367 1.700; H 1.002 -1.877 4.512; H 1.116 -2.244 2.775; H -0.481 -2.145 3.561; H 2.183 1.895 2.871; H 2.692 0.682 4.072; H 2.800 0.310 2.337; H -1.573 0.618 4.511; H -0.601 2.089 4.261; H -0.085 0.874 5.459", "run_times": ["ωB97X-D3(BJ) relaxations of a neutral species, with its vibrations, and its single points in four functionals and with spin–orbit coupling, and its ions at that structure, its Hartree–Fock orbitals and its dipole in small fields, in PySCF (16 atoms): 616 s on 8 vCPUs (AMD EPYC).", "ωB97X-D3(BJ) single points of a neutral and its cation, with the neutral's Hartree–Fock orbitals and G0W0 levels, in PySCF (16 atoms): 154 s on 4 vCPUs (Intel Xeon)."]}